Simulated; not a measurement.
{"formula": "C20H28N8Na2NiO6", "space_group": "P-1", "property": "one free layer's structure and bands, and the energy to peel it off the crystal", "method": {"name": "r²SCAN+rVV10, with HSE06 for the gap that is marked so", "program": "dft", "known_error": "Layers with moments or a Hubbard U are all but untested against measurement, and in our tests of r²SCAN+rVV10 on others its exfoliation energies lay within the wide scatter of measurements for three crystals and 35% under the one measurement for a fourth, the gaps of 11 monolayers were on average a fifth narrower than tunnelling spectra give on a substrate (which itself narrows them), and the ionisation energies of three dichalcogenides were within 0.15 eV of the usual values on a substrate, so that with the narrow gaps their affinities came out 0.4 to 0.6 eV too large, while wide-gap BN's ionisation energy was 1.5 eV too small. Those tests were all without HSE06."}, "notes": ["Here k is in the reciprocal vectors of the layer's cell.", "The layer's values leave out spin–orbit coupling.", "The free layer keeps the order of spins that it has within the crystal, and no other was tried.", "The shortest contact between the crystal's layers is H–H.", "The layer was relaxed with about 14 Å of vacuum between its images, keeping its symmetry, and wasn't tested for distortions or unstable vibrations. Its cell is converged to about 0.3% by its stress, with any steps made between relaxations in fixed cells.", "The space group and the ground state are the bulk crystal's, as are the sizes of the errors in the later notes, though their warnings about the method hold for the layer too.", "The remaining notes are on the crystal's structure and ground state.", "Without a U, the gap in r²SCAN+rVV10 of a compound with moments on an open d shell can be several times too narrow.", "r²SCAN+rVV10 can choose the wrong magnetic order, or give one to a crystal that really has none."], "caution": "Some of these results are doubtful; see the notes after them.", "structure": {"free_layer": {"layer_group_in_its_standard_setting": "p-1", "cell": {"a": 9.125, "b": 9.732, "gamma": 112.17}, "columns": ["element", "x", "y", "height_Å", "moment_within_its_sphere_μB"], "atoms": [["Na", 0.3713, 0.0881, -0.175, 0.0], ["Na", 0.6288, 0.9119, 0.175, 0.0], ["Ni", 0.0, 0.0, 0.0, 1.66], ["C", 0.2732, 0.1361, -3.599, 0.0], ["C", 0.0066, 0.1369, -3.006, 0.0], ["C", 0.7427, 0.1595, -2.804, 0.0], ["C", 0.1367, 0.1013, -2.64, 0.0], ["C", 0.3773, 0.6166, -2.489, 0.0], ["C", 0.8704, 0.1138, -2.242, 0.0], ["C", 0.0975, 0.527, -1.789, 0.0], ["C", 0.2776, 0.7748, -1.194, 0.0], ["C", 0.6051, 0.4425, -1.162, 0.0], ["C", 0.7999, 0.6746, -1.069, 0.0], ["C", 0.2001, 0.3254, 1.069, 0.0], ["C", 0.3949, 0.5575, 1.162, 0.0], ["C", 0.7224, 0.2252, 1.194, 0.0], ["C", 0.9025, 0.473, 1.789, 0.0], ["C", 0.1296, 0.8862, 2.242, 0.0], ["C", 0.6228, 0.3834, 2.489, 0.0], ["C", 0.8633, 0.8987, 2.64, 0.0], ["C", 0.2573, 0.8405, 2.804, 0.0], ["C", 0.9934, 0.8631, 3.006, 0.0], ["C", 0.7268, 0.8639, 3.599, 0.0], ["O", 0.1519, 0.0421, -1.548, 0.04], ["O", 0.4067, 0.8812, -1.146, 0.0], ["O", 0.8438, 0.0574, -1.078, 0.04], ["O", 0.1562, 0.9426, 1.078, 0.04], ["O", 0.5933, 0.1188, 1.146, 0.0], ["O", 0.8481, 0.9579, 1.548, 0.04], ["N", 0.2524, 0.646, -1.802, 0.0], ["N", 0.7177, 0.5541, -1.689, 0.0], ["N", 0.501, 0.3344, -0.824, 0.0], ["N", 0.8862, 0.7871, -0.624, 0.02], ["N", 0.1138, 0.2129, 0.624, 0.02], ["N", 0.499, 0.6656, 0.824, 0.0], ["N", 0.2823, 0.4459, 1.689, 0.0], ["N", 0.7476, 0.354, 1.802, 0.0], ["H", 0.2494, 0.1742, -4.568, 0.0], ["H", 0.0113, 0.1862, -3.982, 0.0], ["H", 0.7652, 0.1983, -3.833, 0.0], ["H", 0.3016, 0.0375, -3.727, 0.0], ["H", 0.3522, 0.6037, -3.562, 0.0], ["H", 0.377, 0.2215, -3.15, 0.0], ["H", 0.052, 0.5002, -2.807, 0.0], ["H", 0.6289, 0.0662, -2.741, 0.0], ["H", 0.4892, 0.7083, -2.324, 0.0], ["H", 0.7322, 0.2478, -2.183, 0.0], ["H", 0.384, 0.5143, -2.103, 0.0], ["H", 0.1048, 0.4271, -1.345, 0.0], ["H", 0.0158, 0.5614, -1.218, 0.0], ["H", 0.1712, 0.7804, -0.723, 0.0], ["H", 0.8288, 0.2196, 0.723, 0.0], ["H", 0.9842, 0.4386, 1.218, 0.0], ["H", 0.8952, 0.5729, 1.345, 0.0], ["H", 0.616, 0.4857, 2.103, 0.0], ["H", 0.2678, 0.7522, 2.183, 0.0], ["H", 0.5108, 0.2917, 2.324, 0.0], ["H", 0.3711, 0.9338, 2.741, 0.0], ["H", 0.948, 0.4998, 2.807, 0.0], ["H", 0.623, 0.7785, 3.15, 0.0], ["H", 0.6478, 0.3963, 3.562, 0.0], ["H", 0.6984, 0.9625, 3.727, 0.0], ["H", 0.2348, 0.8017, 3.833, 0.0], ["H", 0.9887, 0.8138, 3.982, 0.0], ["H", 0.7506, 0.8258, 4.568, 0.0]], "relaxed_in": "r²SCAN+rVV10"}, "bulk_crystal": {"cell": {"a": 7.53, "b": 9.222, "c": 9.886, "alpha": 66.7, "beta": 90.07, "gamma": 89.5}, "sites": [["Na", "2i", 0.0236, 0.3718, 0.913], ["Ni", "1a", 0, 0, 0], ["C", "2i", 0.1442, 0.7966, 0.3256], ["C", "2i", 0.1523, 0.6018, 0.5583], ["C", "2i", 0.1572, 0.2735, 0.2235], ["C", "2i", 0.2277, 0.0879, 0.4711], ["C", "2i", 0.2831, 0.8777, 0.8702], ["C", "2i", 0.3097, 0.3672, 0.3912], ["C", "2i", 0.3395, 0.1418, 0.8783], ["C", "2i", 0.3495, 0.7545, 0.818], ["C", "2i", 0.3804, 0.0156, 0.8369], ["C", "2i", 0.4645, 0.2789, 0.8299], ["O", "2i", 0.1381, 0.8447, 0.9421], ["O", "2i", 0.1508, 0.4043, 0.1187], ["O", "2i", 0.2047, 0.1511, 0.951], ["N", "2i", 0.0892, 0.8846, 0.2118], ["N", "2i", 0.1047, 0.4996, 0.6663], ["N", "2i", 0.2251, 0.7123, 0.4467], ["N", "2i", 0.2276, 0.2451, 0.3555], ["H", "2i", 0.1035, 0.1676, 0.2136], ["H", "2i", 0.1594, 0.0886, 0.5685], ["H", "2i", 0.1627, 0.007, 0.4319], ["H", "2i", 0.2471, 0.3714, 0.4891], ["H", "2i", 0.2596, 0.7495, 0.7328], ["H", "2i", 0.2922, 0.4802, 0.2991], ["H", "2i", 0.3462, 0.6382, 0.9088], ["H", "2i", 0.3639, 0.047, 0.5041], ["H", "2i", 0.4447, 0.3489, 0.7123], ["H", "2i", 0.4514, 0.341, 0.4138], ["H", "2i", 0.4374, 0.3541, 0.8893], ["H", "2i", 0.3976, 0.7616, 0.1536], ["H", "2i", 0.4833, 0.7782, 0.7737], ["H", "2i", 0.5033, 0.0252, 0.7771]], "relaxed_in": "r²SCAN+rVV10", "starting_structure": "a measured one from the Crystallography Open Database"}}, "values": {"exfoliation_energy_meV_per_Å2": 11.7, "exfoliation_energy_meV_per_atom": 15, "layer_band_gap_eV": 2.98, "layer_gap_is_direct": null, "layer_least_direct_gap_within_one_spin_eV": 3.0, "layer_least_direct_gap_at": "k = (0.5, −0.5)", "layer_band_gap_hse06_eV": 4.4, "layer_ionisation_energy_eV": 4.63, "layer_electron_affinity_eV": 1.65, "layer_magnetic_order": "ferromagnetic", "layer_net_moment_μB_per_formula_unit": 2.0, "layer_thickness_between_outermost_nuclei_Å": 9.14, "layer_strain_when_freed_percent": {"least": -2.0, "greatest": 0.2}, "layer_spacing_in_the_crystal_Å": 7.53, "shortest_contact_between_layers_Å": 2.23}, "ground_state": {"method": "r²SCAN+rVV10", "program": "dft", "energy_above_hull_meV_per_atom": 192, "magnetic_order": "ferromagnetic", "kind_of_order_is_decided_in_this_method": false}, "notes_on_the_results": {"notes": ["The layer changes its shape when it's freed, with atoms moving by up to 0.8 Å.", "The layer's gap comes out indirect, with its valence top at k = (0, 0.5) and its conduction bottom at k = (0.5, −0.5), but by under 0.1 eV, too little for the method to settle.", "In HSE06, by the DFT code, at the same positions and without spin–orbit coupling, the layer's gap is 4.40 eV. The crystal's gap in HSE06 is 4.32 eV.", "The remaining notes are on the crystal's structure and ground state.", "The magnetic order is undecided, since the lowest states are too close to rank with confidence. The spins lie 7.5 Å or more apart and hardly couple, so they would be paramagnetic at all but the lowest temperatures."]}, "run_times": {"this_property": ["r²SCAN+rVV10 single point, 16 runs (65 atoms, spin-polarised): from 19 s to 43 s (both of those: 36 k-points) on 16 vCPUs (AMD EPYC), summing to 7.8 min.", "r²SCAN+rVV10 relaxation in a fixed cell, 11 runs (65 atoms, spin-polarised): from 53 s (36 k-points, 12 steps) to 2.3 min (36 k-points, 15 steps) on 16 vCPUs (AMD EPYC), summing to 19 min.", "r²SCAN+rVV10 single point with band energies, 2 runs (65 atoms, 9 k-points, spin-polarised, cell with vacuum): 65 s (bands at 38 k-points) and 89 s (bands at 32 k-points) on 16 vCPUs (AMD EPYC).", "HSE06 single point with band energies, 2 runs (65 atoms, spin-polarised): 50 s (18 k-points, bands at 2 k-points) and 64 s (4 k-points, bands at 3 k-points, cell with vacuum) on 32 vCPUs (AMD EPYC).", "Together these used 9.0 vCPU-hours."]}}